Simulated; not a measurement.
{"formula": "Rb3Ag2CaF9", "space_group": "P-3m1", "property": "electric field gradients and quadrupole couplings", "method": {"name": "r²SCAN", "program": "dft", "known_error": "In our tests on 74 crystals, none a known magnet or with a U, 83 quadrupole couplings lay typically 10% from the measured ones, but small ones can be far off, and in four salts with nearly degenerate d orbitals Fe's Mössbauer splittings were mostly 1.6 to 3 times too large."}, "notes": ["The gradients are for atoms at rest. Vzz is the tensor's principal value of largest size. A coupling is the size of eQVzz/h, for the isotope's tabulated quadrupole moment Q (Stone, IAEA, INDC(NDS)-0833, 2021). A site's number counts its element's sites in the structure's order.", "The remaining notes are on the crystal's structure and ground state.", "r²SCAN can choose the wrong magnetic order, or give one to a crystal that really has none."], "caution": "The crystal's structure or ground state is in some doubt; see the notes after the results.", "values": {"sites": {"Rb1": {"Vzz_1e21_V_per_m2": 0.3, "asymmetry": 0.68, "Vzz_axis": "at right angles to c (towards a neighbouring F)", "isotope": "87Rb", "quadrupole_coupling_size_MHz": 0.967, "highest_NQR_line_MHz": 0.52}, "Rb2": {"Vzz_1e21_V_per_m2": -0.3, "asymmetry": 0.7, "Vzz_axis": "at 49° to its shortest bond (to F)", "isotope": "87Rb", "quadrupole_coupling_size_MHz": 0.971, "highest_NQR_line_MHz": 0.523}, "Ag": {"Vzz_1e21_V_per_m2": 4.33, "asymmetry": 0.03}, "Ca": {"Vzz_1e21_V_per_m2": 0.68, "asymmetry": 0.64, "isotope": "43Ca", "quadrupole_coupling_size_MHz": 0.668, "highest_NQR_line_MHz": 0.137}, "F1": {"Vzz_1e21_V_per_m2": 16.5, "asymmetry": 0.0}, "F2": {"Vzz_1e21_V_per_m2": 7.52, "asymmetry": 0.01}}}, "structure": {"cell": {"a": 6.211, "c": 7.607}, "sites": [["Rb", "1a", 0, 0, 0], ["Rb", "2d", "1/3", "2/3", 0.331], ["Ag", "2d", "1/3", "2/3", 0.8375], ["Ca", "1b", 0, 0, 0.5], ["F", "3e", 0.5, 0, 0], ["F", "6i", 0.1665, 0.8335, 0.67]], "relaxed_in": "r²SCAN", "starting_structure": "a calculated one from the Alexandria database"}, "ground_state": {"method": "r²SCAN", "program": "dft", "energy_above_hull_meV_per_atom": 27, "magnetic_order": "antiferromagnetic"}, "notes_on_the_results": {"notes": ["The gradients are those of the magnetic state, whose order, uneven filling of the orbitals or slight distortion can give a site a gradient or an asymmetry that the structure's symmetry forbids. Where it makes a site's atoms differ, the largest is given. Vzz runs from +15.8 to +16.5 at F1 and from +5.59 to +7.52 at F2. An NQR line leaves out the hyperfine field of that order, which would split it.", "The remaining notes are on the crystal's structure and ground state.", "In its magnetic order, a distortion strains the crystal by up to 1.0% and shifts atoms by up to 0.03 Å, which is averaged out in the structure that is given.", "Without a U, the gap in r²SCAN of a compound with moments on an open d shell can be several times too narrow."]}, "run_times": {"this_property": ["r²SCAN single point with electric field gradients (30 atoms, 224 k-points, spin-polarised): 88 s on 16 vCPUs (Intel Xeon)."]}}